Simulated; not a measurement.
{"title": "Selective deposition: Hf(NEtMe)₄ [tetrakis(ethylmethylamido)hafnium] on a layer of the inhibitor EtOH [ethanol] on bare Ru(0001)", "layer": {"each_molecule_binds_by": "EtOH → C₂H₅O* + ½ H₂", "molecules_in_the_full_cell": 9, "molecules_per_nm2": 5.7, "note": "The layer is taken as given here, whether or not it would form and last at a process's temperature."}, "notation": "A star marks what is bound to the surface, and an inhibitor's group is written as its formula in square brackets.", "series": [{"series": "Selective deposition: Hf(NEtMe)₄ [tetrakis(ethylmethylamido)hafnium] on a layer of EtOH [ethanol] on each surface", "what_changes": "the surface"}, {"series": "Selective deposition: each precursor on a layer of EtOH [ethanol] on bare Ru(0001)", "what_changes": "the precursor"}, {"series": "Selective deposition: Hf(NEtMe)₄ [tetrakis(ethylmethylamido)hafnium] on a layer of each inhibitor on bare Ru(0001)", "what_changes": "the inhibitor"}], "method": {"slab": "The slab was cut from the bulk crystal, with 4 atomic layers. The lowest 2 are held at the bulk's places. Its pattern was then repeated in a wider cell. Learned potentials proposed the layer's packing. For this record DFT relaxed all but the 50 held atoms of the slab's 172 (Ru₁₀₀C₁₈H₄₅O₉), in a periodic cell of 13.49 by 13.49 Å at 120° (1.57 nm²) that is 30 Å high. Those atoms and that height are the full layer's.", "dft": "Plane-wave PAW DFT, with a cutoff of 540 eV (around which the plane waves fade out), a 2×2 mesh of k-points shifted from Γ by 0.5 and 0.5 of a step, Gaussian smearing of 0.2 eV and a dipole correction. Each gas is one molecule in a box, at the same cutoff. Structures were converged on r²SCAN+rVV10's own forces, to 0.05 eV/Å, or at worst 0.1, unless a doubt says otherwise, by our optimiser, in which a learned potential only chooses the next point. Each energy is then a single point with a search for lower electronic states, magnetic ones included. The values in optB88-vdW and rev-vdW-DF2 are such single points on r²SCAN+rVV10's structures, and not those methods' own minima or saddles.", "search": "The structures were proposed by the potential PET-MAD (PET-MAD-S 1.6, learned from r²SCAN without spin), with D3(BJ) added. For binding, the whole precursor was dropped on the layer from up to 24 starts, and the lowest were briefly annealed with the layer. A reaction's own start counts as bound too, unless the potential's way in to it has a hump that would hinder it. A lower start behind such a hump is noted, or listed as a reaction if it binds by over 1.8 eV. Each search's energies count from the lowest, in DFT, of a few forms of the layer alone, among them any lower one that it had itself made. These reactions were searched, unless a note says otherwise: the sort that is fastest on the clean face and up to two others, at the roomiest places that the layer leaves, and the likeliest of a few sorts of attack on the inhibitor. For each, the precursor was lowered into the layer from up to 24 starts, held with its bonds half made, and annealed. The lowest structures were climbed to saddles, or scanned along those bonds. Where the top was low, the precursor was also drawn back out by stages, to look for a higher point on its way in. DFT then converged the best path's top and its products, but didn't follow the path between them. A saddle has a negative curvature in DFT along the reacting bonds, and may have soft unstable motions besides. Where none was reached, the top is a structure that springs held, without the springs' energy, which can lie above or below the true saddle. Where the way in has a top too, the values are for the one whose free energy at 500 K is estimated to be higher, and each rate takes whichever is higher by its own method and temperature. A second learned potential also annealed some of the best structures, and its structure is used where DFT found that clearly lower. Where that had lowered a saddle much, its products were also relaxed from there, and are given if they're clearly lower. A lower pose or path, or another reaction altogether, may exist.", "states": "All of these are r²SCAN+rVV10's, unless a key names another method. An atom's number is its place in the cell, and a bonded neighbour is any atom within about 1.3 times the sum of the covalent radii, which at a saddle can be a mere contact. Energies count from the surface before the step, with any arriving gas far away. The dipole is the whole cell's, and is positive where its positive end is on top. The room above a site is the mean distance to the inhibitors' nearest heavy atom from points 1.5, 3 and 4.5 Å above it, each counted up to 6 Å. Positions are those of the precursor and the atoms that hold it, with the vacuum along +z.", "rates": "Rates are by transition-state theory, from each named method's energies on r²SCAN+rVV10's structures, with a value for each temperature. The spread is the range of the methods' logarithms. rev-vdW-DF2 and optB88-vdW are close kin, so their agreement shows little. Gases are ideal, with their translation, rigid rotation, symmetry number and spin. Estimated vibrations come from a rule of ours, which turns a gas's rigid motions into soft vibrations and is fitted to calculated ones, so their prefactors are only typical ones. On 919 calculated states, most of them outside that fit, it misses the free energy's thermal part by 12% on average (about 13-fold in a rate at 280 °C), and by far more with bulky ligands, so it's shifted to match a like calculated state where there is one. For a bulky precursor that is bonded or reacting on an insulator's layer, that shift instead comes from fits of ours to how tightly its structure is held, made on about 4,000 calculated states. With each face left out in turn, they miss those states' thermal part by 5% on average (about threefold in a rate at 250 °C). They're less sure in the most crowded states, and at a top that is no saddle. On a conductor's layer the same fits are used, and are less sure, since they were made on insulators. They're corrected there by half of their mean miss on the clean face, for that precursor or else for others. Every site is taken to cover 0.2 nm², to match the calculated one, to ignore its neighbours and to trap each molecule that strikes it while it's empty. Desorption follows from that by detailed balance. “At once” marks a constant over kT/h, about 10¹³ s⁻¹, where this theory fails and no spread is given. A reaction's rate is how fast an unreacted site is converted for good, if that were its only reaction. A product can fall back until its by-product leaves, or until a further step uses it up, which is assumed to take a second. Only the time that a site spends unreacted is counted, so a rate can exceed that step's. An H atom that splits off an arriving molecule on a metal is assumed not to return. The rate includes the wait for a molecule, so it can't exceed the collisions, and methods that all reach that limit may still differ on the barrier. Tunnelling, other conformers and a weakly bound molecule's free gliding are left out, so the spread isn't the whole error. These are single steps on an ideal face, and not rates of growth."}, "known_errors": ["This method's transition states missed our check against measurements: r²SCAN+rVV10 put 18 of 19, mostly of small molecules on silicon and metals, lower against the gas than experiments do, and was off by 0.38 eV on average (76% of their mean size, or 3.7 decades in a rate at 250 °C), and rev-vdW-DF2 by 0.30 eV (59%). A second check judged r²SCAN+rVV10's mean errors by pass marks that we fixed beforehand. Its measurements are mostly of small molecules, and its desorptions mostly of weakly bound ones, near 200 K. The 55 free-energy barriers to desorption from metals were 22% off, mostly too high, which passes, but is no better than guessing one value for all (rev-vdW-DF2 was 30% off, mostly too low, and misses). Without Au and Ag r²SCAN+rVV10's error is 32%, which would miss. The 31 on bare oxides and graphite were 18% off, which passes (rev-vdW-DF2 was 29% off, and misses). The 20 prefactors of desorption were 1.5 decades off, mostly too high, which only just passes, but is no better than guessing one value for all. The 16 free-energy barriers to a first reaction on metals were 26% off, mostly too low, which misses (rev-vdW-DF2 was 26% off, mostly too low, and misses). The 14 free-energy barriers to a layer's decomposition on metals were 51% off, mostly too high, which misses, and is no better than guessing one value for all (rev-vdW-DF2 was 50% off, and misses). The worst was four times too high, in a perfect layer that left its fragments no free site, and 3 more layers gave no value. The 10 chances that a precursor reacts at a collision were 4.2 decades off, too high in 8, which misses, and is no better than guessing one value for all (rev-vdW-DF2 was 4.0 decades off, too high in 8, and misses). About half of those references are our estimates from the dose that saturates a face, whereas the calculation is for its best site. The 12 chances that H₂ or CH₄ reacts at a collision with a metal were 1.6 decades off, too high in 12, which passes (rev-vdW-DF2 was 1.0 decades off, too high in 10, and passes). The 43 full layers' densities were 27% off, which misses. On metals the outcome was right for 42 of 43 molecules that react on heating, and 18 of 27 that leave whole, which misses. Another 5 of its slowest cases hadn't ended. No rate was checked for a precursor of Mo, Ru or Hf, on a native oxide, or for any precursor on a layer.", "The layer is one packing in a small periodic cell, on an ideal slab, and a missing molecule repeats in every cell. A real layer has a range of gaps, and boundaries and dirt, and can spread aside to make room. A co-reactant can also change it, as by hydrolysing a silane's remaining ligands. So these numbers don't say whether a real film grows. No barrier in a layer has been checked against a measurement.", "Forty cases on layers were searched again, from another seed and with twice the effort. In r²SCAN+rVV10, 76 bound states moved by 0.06 eV on average (5% of the binding), and three were lower by 0.2 to 0.9 eV. 126 reactions' tops moved by 0.15 eV (13% of their mean distance from the gas's level): 12 were lower by 0.2 to 1.3 eV, and 14 higher by 0.2 to 1.0. So the fastest rate at 250 °C moved over a hundredfold on 17 of 75 faces. Both searches share their potentials and their rules for sites, and can miss the same path.", "Outside the rates, energies are electronic ones, extrapolated to no smearing, with no zero-point, thermal or entropy terms and no spin–orbit coupling. They hold for this slab and coverage, and the slab's size wasn't varied for this case.", "These are calculated steps on ideal slabs, and no forecast of whether or where a film grows, even where the methods agree. A rule that we built on such steps called 22 of 50 published cases of selective deposition rightly (44%), where always saying “no selectivity” gets 25."], "on_the_full_layer": {"the_layer_alone": {"room_above_the_roomiest_site_Å": 1.9, "work_function_eV": 3.24, "dipole_e_Å": 1.63}, "binding": {"value": {"quantity": "adsorption energy of the whole precursor, which is negative where it binds", "eV": {"r²SCAN+rVV10": -0.71, "optB88-vdW": -0.94, "rev-vdW-DF2": -0.6}, "agreement": "The slab's 3 methods with dispersion agree on the sign, and span 0.34 eV, or 48% of r²SCAN+rVV10's value."}, "held_by": "no bond or hydrogen bond, going by distances", "shortest_distances_Å": {"its H to an inhibitor's H": 2.08}, "height_of_its_Hf_above_the_undisturbed_layer's_highest_heavy_atom_Å": 3.8, "bader_charge_of_the_bound_molecule_e": 0.01}, "reactions": [{"sort": "scission of one of its C–H bonds", "equation": "Hf(NEtMe)₄ → C₁₂H₃₁HfN₄* + H*, by C–H scission", "outcome": "DFT converged a saddle.", "doubts": ["Some of these results are doubtful; see the notes after them."], "values": [{"quantity": "energy of the saddle, from the layer and the gas apart", "eV": {"r²SCAN+rVV10": 1.08, "optB88-vdW": 0.9, "rev-vdW-DF2": 1.31}, "agreement": "The slab's 3 methods with dispersion agree on the sign, and span 0.41 eV, or 38% of r²SCAN+rVV10's value."}, {"quantity": "barrier, from the bound precursor to the saddle", "eV": {"r²SCAN+rVV10": 1.79, "optB88-vdW": 1.84, "rev-vdW-DF2": 1.91}, "agreement": "The slab's 3 methods with dispersion span 0.12 eV, or 7% of r²SCAN+rVV10's value."}, {"quantity": "that top less the same reaction's on the clean face, each from its own reactants apart, in its own cell and at its own best site, which needn't be the same one", "eV": {"r²SCAN+rVV10": 4.54, "optB88-vdW": 3.53, "rev-vdW-DF2": 4.01}, "agreement": "The slab's 3 methods with dispersion agree on the sign, and span 1.01 eV, or 22% of r²SCAN+rVV10's value."}, {"quantity": "reaction energy with all the products on the surface, from the layer and the gas apart", "eV": {"r²SCAN+rVV10": 0.67, "optB88-vdW": 0.51, "rev-vdW-DF2": 0.9}, "agreement": "The slab's 3 methods with dispersion agree on the sign, and span 0.39 eV, or 58% of r²SCAN+rVV10's value."}], "states": [{"state": "the reaction's top", "energy_eV": 1.08, "lengths_Å": {"C199–H205": 1.87, "H205–Ru95": 1.71, "C199–Ru95": 3.34}, "height_of_its_Hf_above_the_undisturbed_layer's_highest_heavy_atom_Å": 1.8, "bonded_neighbours_Å": {"Ru95": "H205 1.71, 9 Ru at 2.60 to 2.73", "C199": "H206 1.09, N200 1.32, C198 1.48", "H205": "Ru95 1.71"}, "bader_charges_e": {"Ru95": 0.03, "C199": 0.62, "H205": -0.21}, "work_function_eV": 2.6, "dipole_e_Å": 2.18}, {"state": "the products on the surface", "energy_eV": 0.67, "lengths_Å": {"C199–H205": 3.4, "H205–Ru95": 1.88, "C199–Ru95": 3.6}, "height_of_its_Hf_above_the_undisturbed_layer's_highest_heavy_atom_Å": 2.1, "bonded_neighbours_Å": {"Ru95": "H205 1.88, 9 Ru at 2.54 to 2.74", "C199": "H206 1.10, N200 1.29, C198 1.47", "H205": "Ru91 1.84, Ru95 1.88, Ru86 1.92"}, "bader_charges_e": {"Ru95": 0.01, "C199": 0.68, "H205": -0.3}, "work_function_eV": 2.16, "dipole_e_Å": 2.57}], "positions_Å": {"the reaction's top": "Ru95 -2.69 7.77 12.33; Hf173 -1.69 7.75 18.43; C174 -4.12 10.81 19.59; C175 -3.75 9.82 18.49; N176 -3.49 8.46 18.98; C177 -4.60 7.89 19.71; H178 -3.44 10.74 20.44; H179 -5.13 10.63 19.95; H180 -4.09 11.83 19.21; H181 -4.54 9.81 17.73; H182 -2.84 10.18 17.97; H183 -5.53 7.92 19.13; H184 -4.78 8.41 20.65; H185 -4.39 6.84 19.95; C186 1.86 8.21 20.31; C187 1.09 8.47 19.02; N188 -0.28 8.94 19.21; C189 -0.35 10.22 19.88; H190 2.04 9.13 20.86; H191 1.31 7.53 20.97; H192 2.83 7.76 20.09; H193 1.07 7.55 18.42; H194 1.65 9.20 18.42; H195 -1.36 10.63 19.82; H196 -0.09 10.15 20.95; H197 0.33 10.95 19.42; C198 -3.21 6.32 15.97; C199 -1.96 6.94 15.49; N200 -1.28 7.75 16.27; C201 -0.01 8.21 15.71; H202 -3.93 6.20 15.16; H203 -3.00 5.32 16.37; H204 -3.69 6.93 16.75; H205 -2.68 7.89 14.04; H206 -1.44 6.46 14.65; H207 -0.22 8.73 14.76; H208 0.47 8.91 16.39; H209 0.67 7.38 15.48; C210 -0.54 5.28 21.42; C211 -0.36 5.31 19.90; N212 -1.50 5.89 19.19; C213 -2.59 4.93 19.06; H214 0.34 4.84 21.90; H215 -0.67 6.30 21.80; H216 -1.41 4.70 21.71; H217 0.54 5.87 19.66; H218 -0.19 4.29 19.53; H219 -2.29 4.06 18.46; H220 -2.93 4.56 20.04; H221 -3.46 5.38 18.57"}, "notes_on_the_results": {"doubts": ["Its saddle wasn't followed down to the reactants and the products.", "Its product has a HfC₁₂H₃₁N₄ with no bond to the face or the layer. Whether that would stay wasn't calculated.", "The search moved inhibitors by up to 1.6 Å across the face, and the energies include that. No barrier to those moves was calculated, so the layer may block more than this shows."]}}, {"sort": "scission of its Hf–NEtMe bond", "equation": "Hf(NEtMe)₄ → Hf(NEtMe)₃* + NEtMe*"}, {"sort": "an attack at the O that anchors the inhibitor, with a ligand going to the face's Ru", "equation": "[C₂H₅O]* + Hf(NEtMe)₄ → NEtMe* + [C₂H₅O]Hf(NEtMe)₃"}], "rates": {"celsius": [150, 250, 350], "gas_pressure_Pa": 10, "log10_collisions_with_a_site_per_second": [4.1, 4.1, 4.0], "the_whole_molecule": {"vibrations": "estimated", "entropy_of_adsorption_J_per_mol_K_at_250_C_and_1_bar": -241, "desorption": {"log10_rate_constant_per_second": {"r²SCAN+rVV10": ["at once", "at once", "at once"], "rev-vdW-DF2": ["at once", "at once", "at once"], "optB88-vdW": [10.6, 12.5, "at once"]}}, "log10_share_of_sites_taken_if_it_did_not_react": {"r²SCAN+rVV10": [-9.2, -10.6, -11.6], "rev-vdW-DF2": [-10.5, -11.7, -12.4], "optB88-vdW": [-6.5, -8.4, -9.7], "spread": [4.0, 3.3, 2.7]}}, "reactions": [{"equation": "Hf(NEtMe)₄ → C₁₂H₃₁HfN₄* + H*, by C–H scission", "note": "By r²SCAN+rVV10 at 150 °C its H could return within a second, so its rate holds only if that H is carried off.", "vibrations": "estimated", "over_its_transition_state_from_the_bound_molecule": {"log10_prefactor_per_second_at_250_C": 12.9, "arrhenius_activation_energy_eV_at_250_C": {"r²SCAN+rVV10": 1.59, "rev-vdW-DF2": 1.72, "optB88-vdW": 1.65}, "log10_rate_constant_per_second": {"r²SCAN+rVV10": [-6.1, -2.5, 0.0], "rev-vdW-DF2": [-7.6, -3.7, -1.0], "optB88-vdW": [-6.7, -3.0, -0.4], "spread": [1.5, 1.2, 1.0]}}, "log10_reverse_rate_constant_per_second": {"r²SCAN+rVV10": [7.0, 8.0, 8.6], "rev-vdW-DF2": [6.9, 7.9, 8.6], "optB88-vdW": [7.1, 8.1, 8.7], "spread": [0.2, 0.2, 0.1]}, "log10_chance_that_a_colliding_molecule_reacts_before_it_leaves": {"r²SCAN+rVV10": [-19.4, -17.2, -15.6], "rev-vdW-DF2": [-22.1, -19.4, -17.5], "optB88-vdW": [-17.3, -15.5, -14.2], "spread": [4.8, 3.9, 3.3]}, "log10_rate_per_site_per_second_if_it_were_the_only_reaction": {"r²SCAN+rVV10": [-15.3, -13.1, -11.6], "rev-vdW-DF2": [-18.0, -15.3, -13.4], "optB88-vdW": [-13.2, -11.4, -10.2], "spread": [4.8, 3.9, 3.2]}}, {"equation": "Hf(NEtMe)₄ → Hf(NEtMe)₃* + NEtMe*"}, {"equation": "[C₂H₅O]* + Hf(NEtMe)₄ → NEtMe* + [C₂H₅O]Hf(NEtMe)₃, where the inhibitor's group is in square brackets", "vibrations": "estimated", "over_its_transition_state_from_the_bound_molecule": {"log10_prefactor_per_second_at_250_C": 10.8, "log10_rate_constant_per_second": {"r²SCAN+rVV10": [-14.0, -9.3, -6.0], "rev-vdW-DF2": [-17.1, -11.7, -8.1], "optB88-vdW": [-15.3, -10.3, -6.9], "spread": [3.1, 2.4, 2.1]}}, "log10_rate_per_site_per_second_if_it_were_the_only_reaction": {"r²SCAN+rVV10": [-23.2, -19.9, -17.6], "rev-vdW-DF2": [-27.5, -23.4, -20.5], "optB88-vdW": [-21.8, -18.8, -16.7], "spread": [5.7, 4.6, 3.8]}}]}}, "on_the_layer_with_one_molecule_missing": {"the_layer_alone": {"room_above_the_roomiest_site_Å": 2.0, "work_function_eV": 3.27, "dipole_e_Å": 1.6}, "binding": {"value": {"quantity": "adsorption energy of the whole precursor, which is negative where it binds", "eV": {"r²SCAN+rVV10": -0.79, "optB88-vdW": -0.98, "rev-vdW-DF2": -0.65}, "agreement": "The slab's 3 methods with dispersion agree on the sign, and span 0.33 eV, or 42% of r²SCAN+rVV10's value."}, "held_by": "no bond or hydrogen bond, going by distances", "shortest_distances_Å": {"its H to an inhibitor's H": 2.21}, "height_of_its_Hf_above_the_undisturbed_layer's_highest_heavy_atom_Å": 3.6, "bader_charge_of_the_bound_molecule_e": 0.01}, "reactions": [{"sort": "scission of one of its C–H bonds", "equation": "Hf(NEtMe)₄ → C₁₂H₃₁HfN₄* + H*, by C–H scission", "outcome": "DFT converged a saddle, which in the learned potential leads from the whole precursor to the products. On the way in between the inhibitors, the potential found no hump that lay above both its own top of the reaction and a level 1.1 eV under the gas.", "values": [{"quantity": "energy of the saddle, from the layer and the gas apart", "eV": {"r²SCAN+rVV10": 0.17, "optB88-vdW": 0.04, "rev-vdW-DF2": 0.42}, "agreement": "The slab's 3 methods with dispersion agree on the sign, and span 0.38 eV, or 224% of r²SCAN+rVV10's value."}, {"quantity": "barrier, from the bound precursor to the saddle", "eV": {"r²SCAN+rVV10": 0.96, "optB88-vdW": 1.02, "rev-vdW-DF2": 1.06}, "agreement": "The slab's 3 methods with dispersion span 0.10 eV, or 10% of r²SCAN+rVV10's value."}, {"quantity": "that top less the same reaction's on the clean face, each from its own reactants apart, in its own cell and at its own best site, which needn't be the same one", "eV": {"r²SCAN+rVV10": 3.63, "optB88-vdW": 2.66, "rev-vdW-DF2": 3.12}, "agreement": "The slab's 3 methods with dispersion agree on the sign, and span 0.97 eV, or 27% of r²SCAN+rVV10's value."}, {"quantity": "reaction energy with all the products on the surface, from the layer and the gas apart", "eV": {"r²SCAN+rVV10": -0.7, "optB88-vdW": -0.58, "rev-vdW-DF2": -0.28}, "agreement": "The slab's 3 methods with dispersion agree on the sign, and span 0.42 eV, or 60% of r²SCAN+rVV10's value."}], "states": [{"state": "the reaction's top", "energy_eV": 0.17, "lengths_Å": {"C166–H170": 1.59, "H170–Ru91": 1.68, "C166–Ru91": 2.27}, "height_of_its_Hf_above_the_undisturbed_layer's_highest_heavy_atom_Å": 2.1, "bonded_neighbours_Å": {"Ru91": "H170 1.68, C166 2.27, 9 Ru at 2.63 to 2.75", "C166": "H172 1.09, H171 1.09, C167 1.53, Ru91 2.27", "H170": "Ru91 1.68"}, "bader_charges_e": {"Ru91": 0.11, "C166": -0.18, "H170": -0.06}, "work_function_eV": 3.33, "dipole_e_Å": 1.56}, {"state": "the products on the surface", "energy_eV": -0.7, "lengths_Å": {"C166–H170": 2.74, "H170–Ru91": 1.81, "C166–Ru91": 2.14}, "height_of_its_Hf_above_the_undisturbed_layer's_highest_heavy_atom_Å": 1.9, "bonded_neighbours_Å": {"Ru91": "H170 1.81, C166 2.14, 9 Ru at 2.59 to 2.78", "C166": "H171 1.09, H172 1.16, C167 1.52, Ru91 2.14, Ru87 2.39", "H170": "Ru91 1.81, Ru100 1.89, Ru96 1.90"}, "bader_charges_e": {"Ru91": 0.2, "C166": -0.25, "H170": -0.28}, "work_function_eV": 3.2, "dipole_e_Å": 1.67}], "positions_Å": {"the reaction's top": "Ru91 8.05 7.78 12.39; Hf165 6.49 6.97 18.48; C166 7.91 7.73 14.66; C167 6.59 7.89 15.41; N168 6.41 6.87 16.43; C169 6.02 5.60 15.83; H170 7.60 8.87 13.60; H171 8.71 8.30 15.13; H172 8.21 6.69 14.63; H173 5.74 7.83 14.69; H174 6.52 8.89 15.86; H175 6.00 4.80 16.57; H176 5.03 5.67 15.35; H177 6.72 5.28 15.04; C178 7.82 3.36 19.15; C179 6.98 4.30 20.00; N180 6.07 5.13 19.22; C181 4.88 4.41 18.82; H182 8.46 3.94 18.47; H183 7.19 2.71 18.53; H184 8.46 2.72 19.76; H185 6.41 3.72 20.75; H186 7.66 4.95 20.57; H187 5.10 3.49 18.26; H188 4.25 5.03 18.16; H189 4.26 4.12 19.68; C190 10.84 7.20 18.68; C191 9.55 7.93 18.34; N192 8.38 7.45 19.05; C193 8.47 7.65 20.49; H194 10.69 6.12 18.60; H195 11.17 7.42 19.70; H196 11.64 7.49 18.00; H197 9.69 9.01 18.54; H198 9.35 7.83 17.27; H199 7.51 7.44 20.97; H200 8.73 8.69 20.74; H201 9.21 6.99 20.97; C202 3.29 7.27 19.85; C203 4.04 8.59 19.86; N204 5.35 8.50 19.27; C205 5.97 9.81 19.21; H206 2.31 7.38 20.32; H207 3.85 6.50 20.39; H208 3.14 6.93 18.83; H209 4.13 8.96 20.90; H210 3.45 9.35 19.33; H211 6.02 10.28 20.21; H212 5.42 10.50 18.56; H213 7.00 9.75 18.84"}}, {"sort": "scission of its Hf–NEtMe bond", "equation": "Hf(NEtMe)₄ → Hf(NEtMe)₃* + NEtMe*"}, {"sort": "an attack at the O that anchors the inhibitor, with a ligand going to the face's Ru", "equation": "[C₂H₅O]* + Hf(NEtMe)₄ → NEtMe* + [C₂H₅O]Hf(NEtMe)₃"}], "rates": {"celsius": [150, 250, 350], "gas_pressure_Pa": 10, "log10_collisions_with_a_site_per_second": [4.1, 4.1, 4.0], "the_whole_molecule": {"vibrations": "estimated", "entropy_of_adsorption_J_per_mol_K_at_250_C_and_1_bar": -241, "desorption": {"log10_rate_constant_per_second": {"r²SCAN+rVV10": [12.3, "at once", "at once"], "rev-vdW-DF2": ["at once", "at once", "at once"], "optB88-vdW": [10.1, 12.1, "at once"]}}, "log10_share_of_sites_taken_if_it_did_not_react": {"r²SCAN+rVV10": [-8.2, -9.8, -10.9], "rev-vdW-DF2": [-10.0, -11.3, -12.1], "optB88-vdW": [-6.0, -8.1, -9.4], "spread": [4.0, 3.2, 2.7]}}, "reactions": [{"equation": "Hf(NEtMe)₄ → C₁₂H₃₁HfN₄* + H*, by C–H scission", "note": "By r²SCAN+rVV10 at 150 °C its H could return within a second, so its rate holds only if that H is carried off.", "vibrations": "estimated", "over_its_transition_state_from_the_bound_molecule": {"log10_prefactor_per_second_at_250_C": 12.8, "arrhenius_activation_energy_eV_at_250_C": {"r²SCAN+rVV10": 0.76, "rev-vdW-DF2": 0.86, "optB88-vdW": 0.82}, "log10_rate_constant_per_second": {"r²SCAN+rVV10": [3.7, 5.4, 6.6], "rev-vdW-DF2": [2.5, 4.4, 5.8], "optB88-vdW": [3.0, 4.9, 6.1], "spread": [1.2, 1.0, 0.8]}}, "log10_reverse_rate_constant_per_second": {"r²SCAN+rVV10": [2.4, 4.5, 5.9], "rev-vdW-DF2": [4.5, 6.1, 7.3], "optB88-vdW": [5.4, 6.9, 7.9], "spread": [3.0, 2.4, 2.0]}, "log10_chance_that_a_colliding_molecule_reacts_before_it_leaves": {"r²SCAN+rVV10": [-8.7, -8.5, -8.3], "rev-vdW-DF2": [-11.6, -10.9, -10.4], "optB88-vdW": [-7.1, -7.3, -7.3], "spread": [4.5, 3.6, 3.1]}, "log10_rate_per_site_per_second_if_it_were_the_only_reaction": {"r²SCAN+rVV10": [-4.6, -4.4, -4.3], "rev-vdW-DF2": [-7.5, -6.8, -6.3], "optB88-vdW": [-3.0, -3.2, -3.3], "spread": [4.5, 3.6, 3.0]}}, {"equation": "Hf(NEtMe)₄ → Hf(NEtMe)₃* + NEtMe*"}, {"equation": "[C₂H₅O]* + Hf(NEtMe)₄ → NEtMe* + [C₂H₅O]Hf(NEtMe)₃, where the inhibitor's group is in square brackets", "vibrations": "estimated", "over_its_transition_state_from_the_bound_molecule": {"log10_prefactor_per_second_at_250_C": 10.7, "log10_rate_constant_per_second": {"r²SCAN+rVV10": [-5.3, -2.3, -0.2], "rev-vdW-DF2": [-9.9, -5.9, -3.3], "optB88-vdW": [-8.2, -4.6, -2.1], "spread": [4.6, 3.6, 3.1]}}, "log10_rate_per_site_per_second_if_it_were_the_only_reaction": {"r²SCAN+rVV10": [-13.6, -12.1, -11.1], "rev-vdW-DF2": [-19.8, -17.2, -15.4], "optB88-vdW": [-14.2, -12.7, -11.6], "spread": [6.2, 5.1, 4.3]}}]}}, "run_times": ["annealing of the layer with the learned potential PET-MAD and D3(BJ), 2 runs (164 to 172 atoms): 664 to 1,249 s each on 16 vCPUs (AMD EPYC).", "search for the precursor's poses on the layer with the learned potential PET-MAD and D3(BJ), 2 runs (213 to 221 atoms): 1,179 to 1,204 s each on 16 vCPUs (AMD EPYC).", "search for the precursor's reaction in the layer with the learned potential PET-MAD and D3(BJ), 6 runs (213 to 221 atoms): 3,074 to 7,437 s each on 16 vCPUs (AMD EPYC, Intel Xeon).", "r²SCAN+rVV10 relaxation of a molecule in the DFT code, with the learned potential PET-MAD choosing the steps, 3 runs (45 to 49 atoms): 53 to 279 s each on 16 vCPUs (AMD EPYC, Intel Xeon).", "r²SCAN+rVV10 single point of a molecule in the DFT code, with a search for lower electronic states, 3 runs (45 to 49 atoms): 67 to 125 s each on 16 vCPUs (AMD EPYC, Intel Xeon).", "r²SCAN+rVV10 relaxation, with the learned potential PET-MAD choosing the steps, 35 runs (164 to 221 atoms): 221 to 5,285 s each on 16 vCPUs (AMD EPYC, Intel Xeon).", "anneals by molecular dynamics, and relaxations with a learned potential, and not DFT, 12 runs (213 to 221 atoms): 160 to 221 s each on one shared H100.", "r²SCAN+rVV10 single point, with a search for lower electronic states, 15 runs (164 to 221 atoms): 1,715 to 8,972 s each on 16 vCPUs (AMD EPYC, Intel Xeon).", "r²SCAN+rVV10 search for a saddle in the DFT code, with the learned potential PET-MAD choosing the steps, 12 runs (213 to 221 atoms): 489 to 3,991 s each on 16 vCPUs (AMD EPYC, Intel Xeon).", "a run of the DFT code that needed more memory, 8 runs (213 to 221 atoms): 760 to 3,125 s each on 16 vCPUs (AMD EPYC, Intel Xeon).", "r²SCAN+rVV10 single point, with a search for lower electronic states, 8 runs (213 to 221 atoms): 985 to 3,433 s each on 32 vCPUs (AMD EPYC, Intel Xeon).", "rev-vdW-DF2 single point, with a search for lower electronic states, 23 runs (164 to 221 atoms): 889 to 6,344 s each on 16 vCPUs (AMD EPYC, Intel Xeon).", "optB88-vdW single point, with a search for lower electronic states, 23 runs (164 to 221 atoms): 920 to 4,349 s each on 16 vCPUs (AMD EPYC, Intel Xeon).", "rev-vdW-DF2 single point of a molecule in the DFT code, with a search for lower electronic states, 3 runs (45 to 49 atoms): 31 to 63 s each on 16 vCPUs (AMD EPYC, Intel Xeon).", "optB88-vdW single point of a molecule in the DFT code, with a search for lower electronic states, 3 runs (45 to 49 atoms): 30 to 122 s each on 16 vCPUs (AMD EPYC, Intel Xeon).", "r²SCAN+rVV10 held relaxation, with the learned potential PET-MAD choosing the steps (213 atoms): 394 s on 16 vCPUs (AMD EPYC)."]}